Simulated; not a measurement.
{"formula": "K2ZnGe2O6", "space_group": "C222_1", "property": "spin–orbit splittings at the band edges", "method": {"name": "r²SCAN with spin–orbit coupling", "program": "dft", "known_error": "In our tests on 11 semiconductors with no atom heavier than tellurium, r²SCAN's split-off energies were typically 5% under the measured ones (in Carrier and Wei, arXiv:cond-mat/0403409), while its gaps are usually too narrow, and its spin splittings have had only one test against measurement (Sakano et al., arXiv:1205.3005)."}, "notes": ["The bands, and so the gap, were made self-consistent with spin–orbit coupling, with no atom moved.", "The remaining notes are on the crystal's structure and ground state.", "The gap in r²SCAN is typically 20 to 30% too narrow, by our tests."], "structure": {"cell": {"a": 6.376, "b": 9.806, "c": 10.825}, "sites": [["K", "8c", 0.111, 0.1739, 0.0764], ["Zn", "4b", 0, 0.7989, 0.25], ["Ge", "8c", 0.1596, 0.4907, 0.8606], ["O", "4a", 0.5057, 0, 0], ["O", "4b", 0, 0.426, 0.25], ["O", "8c", 0.1199, 0.0918, 0.6178], ["O", "8c", 0.2121, 0.3232, 0.8224]], "relaxed_in": "r²SCAN", "starting_structure": "a calculated one from the Materials Project"}, "values": {"r²SCAN_gap_without_the_coupling_eV": 3.6, "r²SCAN_gap_with_the_coupling_eV": 3.6, "valence_top_at": "Γ", "conduction_bottom_at": "Γ", "valence_spin_splitting_meV": 0, "valence_spin_splitting_coefficient_α_eV_Å": "under 0.05", "conduction_spin_splitting_meV": 0, "conduction_spin_splitting_coefficient_α_eV_Å": "under 0.05"}, "ground_state": {"method": "r²SCAN", "program": "dft", "energy_above_hull_meV_per_atom": 0, "magnetic_order": "none"}, "notes_on_the_results": {"notes": ["Without the coupling, neither edge is a threefold level that lies clear of the other bands, so no split-off energy is given.", "Spins at the valence edge: the band's two branches lie within 1 meV of each other. Near Γ they have no splitting that is linear in k, or one with a coefficient under 0.05 eV Å. The fit gives about 0.018, which is too small to be resolved here.", "Spins at the conduction edge: the band's two branches lie within 1 meV of each other. Near Γ they have no splitting that is linear in k, or one with a coefficient under 0.05 eV Å."]}, "run_times": {"this_property": ["r²SCAN+SOC single point with band energies (22 atoms, 32 k-points, with a search for the band edges over many further k-points): 98 s on 16 vCPUs (AMD EPYC)."]}}